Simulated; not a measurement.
{"formula": "FeCo2Al3", "space_group": "P4/mmm", "property": "electron–phonon coupling and superconductivity", "method": {"name": "An attempt at harmonic phonons and their coupling to the electrons by linear response in r²SCAN, without spin–orbit coupling, and then at the isotropic Eliashberg equations, with an assumed μ* of 0.13, the conventional value (arXiv:cond-mat/9604124), which we take at the phonons' root mean square energy", "program": "dft", "known_error": "In our tests on 39 superconductors it gave 0.3 to 5.5 times the measured transition temperature, and typically 1.3 times, on 20 its λ was typically 1.5 times the value inferred from experiment, and a few metals that hardly superconduct, or don't, got transitions of up to 12 K."}, "notes": ["The DFT code relaxed the crystal again in r²SCAN, where its volume is 3.6% smaller, its cell's proportions change by 8% and its atoms move by up to 0.14 Å. Linear response gave its harmonic phonons and their coupling to the electrons, on a mesh that stands for a supercell 11 Å wide. The electrons' smearing of 0.4 eV, with which the phonons were calculated, can hide a weak charge-density wave. For the sums over the Fermi surface, the phonons and their coupling were interpolated onto a much denser mesh.", "With an eighth of the points on the mesh for the Fermi surface, λ comes out within 1%. The full mesh's density of states is within 3% of the converged one. The phonons' own mesh wasn't refined. At q = (0, 0, 0.5), q = (0.5, 0, 0.5) and q = (0.5, 0.5, 0.5) in the reciprocal axes of the cell that is given, where a distortion would double the primitive cell, the phonons are merely interpolated, so an instability there could be missed.", "The remaining notes are on the crystal's structure and ground state.", "r²SCAN puts the magnetic metals Cr, Fe and Co too low in energy beside many of their compounds, so one that has been made can seem unstable, most of all where that element is among its competing phases.", "r²SCAN can give a metal moments that are too large, or that the real one lacks, and can choose the wrong order."], "caution": "Some of these results are doubtful; see the notes after them.", "structure": {"cell": {"a": 2.791, "c": 9.054}, "sites": [["Fe", "1a", 0, 0, 0], ["Co", "2g", 0, 0, 0.3398], ["Al", "1d", 0.5, 0.5, 0.5], ["Al", "2h", 0.5, 0.5, 0.179]], "relaxed_in": "r²SCAN", "starting_structure": "a calculated one from the Alexandria database"}, "values": {"electron_phonon_coupling_lambda": null, "superconducting_temperature_K": null}, "ground_state": {"method": "r²SCAN", "program": "dft", "energy_above_hull_meV_per_atom": 12, "magnetic_order": "antiferromagnetic"}, "notes_on_the_results": {"notes": ["No value is given. The ground state has moments, which a run in PBEsol didn't keep, and this calculation is of the crystal without them.", "The run's numbers follow all the same. They may be far off.", "Coupling: λ = 0.15, with 0.37 states per eV per atom at r²SCAN's Fermi level. The phonons that couple have a logarithmic mean of 27.5 meV and a root mean square of 30.5 meV, so λ⟨ω²⟩ = 143 meV². That product goes inversely as the mass of the atoms that move, so it weighs light atoms most, and compares the strength of scattering only between crystals of like masses. The highest phonon is 52.6 meV.", "Phonons under 26.6 meV give half of λ. By wavevector, the 30% of the zone that couples most strongly gives half. The three lowest of the 18 branches give 46%. By the atoms that move, Fe gives 0.04, Co gives 0.06 and Al gives 0.05.", "Transition: the isotropic Eliashberg equations give none down to 0.1 K with an assumed repulsion of μ* = 0.13, or even 0.10.", "The coupling makes the electrons 1 + λ = 1.15 times as heavy, and with that their heat capacity over the temperature is γ = 6.09 mJ/(mol K²) per formula unit. The bands alone give a plasma energy of E = 4.2 eV and a Fermi speed of v = 0.45 × 10⁶ m/s, in the mean over directions. With no isotropic transition, no gap, penetration depth or coherence length is given."]}, "run_times": {"this_property": ["r²SCAN single point, 2 runs (6 atoms): 10 s (128 k-points) and 24 s (1,296 k-points) on 4 vCPUs (Intel Xeon).", "r²SCAN relaxation, 2 runs (6 atoms): 23 s (588 k-points, 4 steps) and 32 s (512 k-points, 6 steps) on 4 vCPUs (Intel Xeon).", "r²SCAN DFPT electron–phonon coupling with its ground state, Boltzmann resistivity and Eliashberg equations (6 atoms, 432 k-points, 16-point q-mesh, 8,192-point fine k- and q-mesh): 31 min on 16 vCPUs (Intel Xeon).", "Together these used 8.4 vCPU-hours."]}}